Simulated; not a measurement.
{"series": "Wet etching by HF, with 3 further water molecules: Si–OH, with H or SiH₃ on the centre", "what_changes": "the number of SiH₃ groups on the centre", "about": "These values are gathered from the members' own records, and the series may have further members that aren't given here. A pair of members is compared in the methods that have both. The methods disagree on it if two put it in opposite orders, each by more than any stated margin, and it's otherwise too close to tell if one is within that margin. Signs are counted likewise. A percentage is null where the mean size is within the margin. Agreement between methods doesn't show that they're right.", "quantities": [{"quantity": "the free-energy barrier at 25 °C, in kJ/mol, as the largest rise from the separate reactants, their complex or an intermediate", "methods_and_checks": ["Each cluster is a free molecule, whose name gives the bond that breaks after a dash, or as atoms 1 and 2 of its SMILES, and one step's rate isn't a film's etch rate. The functionals' values are def2-TZVPD single points by PySCF 2.15.1, in SMD water unless another continuum is named, on B3LYP-D4's structures, which a learned potential proposed, and with B3LYP-D4's vibrations. Any CCSD(T) is Psi4 1.11's DLPNO, with MP2's correction to the basis limit and ωB97M-V's solvation. The separate reactants are the cluster alone, and the etchant with its waters, each at 1 mol/L but for water, which is pure. Every method's barrier is along the path whose top is the lowest found by ωB97M-V, though it may start from a minimum beside that path, and every method's highest free energy is on that same path, which needn't be the lowest by the other methods. These calculations missed their check against measurements. ωB97M-V's barriers are 13 kJ/mol (17%) off on average for molecules in water, and order 49 of 53 clearly different pairs rightly, but its differences are about as far off as the measured ones are large. Against films' etch rates it's 27 kJ/mol (30%) off for Si, Ge and their compounds, and 44 (54%) too low for metals' oxides. It orders only 24 of 35 clear pairs of films rightly, and wrongly makes nitride faster than silica in dilute HF, and Ge slower than Si in H₂O₂."], "members": [{"member": "SiH₃–OH", "note": "Associative.", "ωB97M-V": 55.7, "PBE0-D3(BJ)": 50.6, "r²SCAN-D4": 45.6, "LC-ωPBE-D3(BJ)": 54.1, "CCSD(T)": 66.2, "ωB97M-V in C-PCM": 61.9}, {"member": "SiH₂(SiH₃)–OH", "note": "Associative.", "ωB97M-V": 57.4, "PBE0-D3(BJ)": 54.2, "r²SCAN-D4": 48.0, "LC-ωPBE-D3(BJ)": 56.9, "CCSD(T)": 71.2, "ωB97M-V in C-PCM": 65.3}, {"member": "SiH(SiH₃)₂–OH", "note": "Associative.", "ωB97M-V": 59.3, "PBE0-D3(BJ)": 58.9, "r²SCAN-D4": 52.7, "LC-ωPBE-D3(BJ)": 60.2, "CCSD(T)": 74.7, "ωB97M-V in C-PCM": 67.8}, {"member": "Si(SiH₃)₃–OH", "note": "Associative.", "ωB97M-V": 69.1, "PBE0-D3(BJ)": 69.1, "r²SCAN-D4": 62.2, "LC-ωPBE-D3(BJ)": 70.9, "CCSD(T)": 85.8, "ωB97M-V in C-PCM": 79.8}], "agreement": {"margin": 4.0, "all methods": {"on_each_member's_sign": {"agree": 4, "disagree": 0}, "on_each_pair's_order": {"agree": 3, "disagree": 0, "too_close_to_tell": 3}}, "PBE0-D3(BJ) against ωB97M-V": {"on_each_member's_sign": {"agree": 4, "disagree": 0}, "on_each_pair's_order": {"agree": 3, "disagree": 0, "too_close_to_tell": 3}, "mean_difference": -2.17, "mean_absolute_difference_as_percent_of_the_mean_size": 3.6, "mean_absolute_difference_in_changes_between_members_as_percent_of_their_mean_size": 43.0}, "r²SCAN-D4 against ωB97M-V": {"on_each_member's_sign": {"agree": 4, "disagree": 0}, "on_each_pair's_order": {"agree": 3, "disagree": 0, "too_close_to_tell": 3}, "mean_difference": -8.25, "mean_absolute_difference_as_percent_of_the_mean_size": 13.7, "mean_absolute_difference_in_changes_between_members_as_percent_of_their_mean_size": 30.9}, "LC-ωPBE-D3(BJ) against ωB97M-V": {"on_each_member's_sign": {"agree": 4, "disagree": 0}, "on_each_pair's_order": {"agree": 3, "disagree": 0, "too_close_to_tell": 3}, "mean_difference": 0.15, "mean_absolute_difference_as_percent_of_the_mean_size": 2.0, "mean_absolute_difference_in_changes_between_members_as_percent_of_their_mean_size": 27.6}, "CCSD(T) against ωB97M-V": {"on_each_member's_sign": {"agree": 4, "disagree": 0}, "on_each_pair's_order": {"agree": 3, "disagree": 0, "too_close_to_tell": 3}, "mean_difference": 14.1, "mean_absolute_difference_as_percent_of_the_mean_size": 23.4, "mean_absolute_difference_in_changes_between_members_as_percent_of_their_mean_size": 48.0}, "ωB97M-V in C-PCM against ωB97M-V": {"on_each_member's_sign": {"agree": 4, "disagree": 0}, "on_each_pair's_order": {"agree": 3, "disagree": 0, "too_close_to_tell": 3}, "mean_difference": 8.32, "mean_absolute_difference_as_percent_of_the_mean_size": 13.8, "mean_absolute_difference_in_changes_between_members_as_percent_of_their_mean_size": 33.5}}}, {"quantity": "the path's highest free energy above the separate reactants at 25 °C, in kJ/mol", "methods_and_checks": ["Each cluster is a free molecule, whose name gives the bond that breaks after a dash, or as atoms 1 and 2 of its SMILES, and one step's rate isn't a film's etch rate. The functionals' values are def2-TZVPD single points by PySCF 2.15.1, in SMD water unless another continuum is named, on B3LYP-D4's structures, which a learned potential proposed, and with B3LYP-D4's vibrations. Any CCSD(T) is Psi4 1.11's DLPNO, with MP2's correction to the basis limit and ωB97M-V's solvation. The separate reactants are the cluster alone, and the etchant with its waters, each at 1 mol/L but for water, which is pure. Every method's barrier is along the path whose top is the lowest found by ωB97M-V, though it may start from a minimum beside that path, and every method's highest free energy is on that same path, which needn't be the lowest by the other methods. These calculations missed their check against measurements. ωB97M-V's barriers are 13 kJ/mol (17%) off on average for molecules in water, and order 49 of 53 clearly different pairs rightly, but its differences are about as far off as the measured ones are large. Against films' etch rates it's 27 kJ/mol (30%) off for Si, Ge and their compounds, and 44 (54%) too low for metals' oxides. It orders only 24 of 35 clear pairs of films rightly, and wrongly makes nitride faster than silica in dilute HF, and Ge slower than Si in H₂O₂."], "members": [{"member": "SiH₃–OH", "ωB97M-V": 55.7, "PBE0-D3(BJ)": 50.6, "r²SCAN-D4": 45.6, "LC-ωPBE-D3(BJ)": 54.1, "CCSD(T)": 66.2, "ωB97M-V in C-PCM": 61.9}, {"member": "SiH₂(SiH₃)–OH", "ωB97M-V": 57.4, "PBE0-D3(BJ)": 54.2, "r²SCAN-D4": 48.0, "LC-ωPBE-D3(BJ)": 56.9, "CCSD(T)": 71.2, "ωB97M-V in C-PCM": 65.3}, {"member": "SiH(SiH₃)₂–OH", "ωB97M-V": 59.3, "PBE0-D3(BJ)": 58.9, "r²SCAN-D4": 52.7, "LC-ωPBE-D3(BJ)": 60.2, "CCSD(T)": 74.7, "ωB97M-V in C-PCM": 67.8}, {"member": "Si(SiH₃)₃–OH", "ωB97M-V": 69.1, "PBE0-D3(BJ)": 69.1, "r²SCAN-D4": 62.2, "LC-ωPBE-D3(BJ)": 70.9, "CCSD(T)": 85.8, "ωB97M-V in C-PCM": 79.8}], "agreement": {"margin": 4.0, "all methods": {"on_each_member's_sign": {"agree": 4, "disagree": 0}, "on_each_pair's_order": {"agree": 3, "disagree": 0, "too_close_to_tell": 3}}, "PBE0-D3(BJ) against ωB97M-V": {"on_each_member's_sign": {"agree": 4, "disagree": 0}, "on_each_pair's_order": {"agree": 3, "disagree": 0, "too_close_to_tell": 3}, "mean_difference": -2.17, "mean_absolute_difference_as_percent_of_the_mean_size": 3.6, "mean_absolute_difference_in_changes_between_members_as_percent_of_their_mean_size": 43.0}, "r²SCAN-D4 against ωB97M-V": {"on_each_member's_sign": {"agree": 4, "disagree": 0}, "on_each_pair's_order": {"agree": 3, "disagree": 0, "too_close_to_tell": 3}, "mean_difference": -8.25, "mean_absolute_difference_as_percent_of_the_mean_size": 13.7, "mean_absolute_difference_in_changes_between_members_as_percent_of_their_mean_size": 30.9}, "LC-ωPBE-D3(BJ) against ωB97M-V": {"on_each_member's_sign": {"agree": 4, "disagree": 0}, "on_each_pair's_order": {"agree": 3, "disagree": 0, "too_close_to_tell": 3}, "mean_difference": 0.15, "mean_absolute_difference_as_percent_of_the_mean_size": 2.0, "mean_absolute_difference_in_changes_between_members_as_percent_of_their_mean_size": 27.6}, "CCSD(T) against ωB97M-V": {"on_each_member's_sign": {"agree": 4, "disagree": 0}, "on_each_pair's_order": {"agree": 3, "disagree": 0, "too_close_to_tell": 3}, "mean_difference": 14.1, "mean_absolute_difference_as_percent_of_the_mean_size": 23.4, "mean_absolute_difference_in_changes_between_members_as_percent_of_their_mean_size": 48.0}, "ωB97M-V in C-PCM against ωB97M-V": {"on_each_member's_sign": {"agree": 4, "disagree": 0}, "on_each_pair's_order": {"agree": 3, "disagree": 0, "too_close_to_tell": 3}, "mean_difference": 8.32, "mean_absolute_difference_as_percent_of_the_mean_size": 13.8, "mean_absolute_difference_in_changes_between_members_as_percent_of_their_mean_size": 33.5}}}, {"quantity": "the free energy of the whole reaction with the neutral reagent, between separate molecules with no explicit water at 25 °C, in kJ/mol", "methods_and_checks": ["Each cluster is a free molecule, whose name gives the bond that breaks after a dash, or as atoms 1 and 2 of its SMILES, and one step's rate isn't a film's etch rate. The functionals' values are def2-TZVPD single points by PySCF 2.15.1, in SMD water unless another continuum is named, on B3LYP-D4's structures, which a learned potential proposed, and with B3LYP-D4's vibrations. Any CCSD(T) is Psi4 1.11's DLPNO, with MP2's correction to the basis limit and ωB97M-V's solvation. The separate reactants are the cluster alone, and the etchant with its waters, each at 1 mol/L but for water, which is pure.", "Against eight measured equilibria, ωB97M-V's net reactions are 28 kJ/mol (109%) too favourable for the four in which HF replaces a borate's OH, and 6 (47%) off on average for the rest.", "Against the NBS tables (Wagman et al., J. Phys. Chem. Ref. Data 11, Suppl. 2, 1982), ωB97M-V in SMD hydrates a lone HF 14 kJ/mol (43%) too weakly, and a water 4 kJ/mol (16%) too strongly, which by itself makes the side with HF too high."], "members": [{"member": "SiH₃–OH", "ωB97M-V": -32.3, "PBE0-D3(BJ)": -30.3, "r²SCAN-D4": -33.2, "LC-ωPBE-D3(BJ)": -31.3, "CCSD(T)": -32.7, "ωB97M-V in C-PCM": -29.6}, {"member": "SiH₂(SiH₃)–OH", "ωB97M-V": -32.1, "PBE0-D3(BJ)": -30.2, "r²SCAN-D4": -33.4, "LC-ωPBE-D3(BJ)": -30.9, "CCSD(T)": -31.8, "ωB97M-V in C-PCM": -29.2}, {"member": "SiH(SiH₃)₂–OH", "ωB97M-V": -32.0, "PBE0-D3(BJ)": -29.0, "r²SCAN-D4": -32.1, "LC-ωPBE-D3(BJ)": -30.5, "CCSD(T)": -31.5, "ωB97M-V in C-PCM": -29.2}, {"member": "Si(SiH₃)₃–OH", "ωB97M-V": -31.5, "PBE0-D3(BJ)": -28.7, "r²SCAN-D4": -32.1, "LC-ωPBE-D3(BJ)": -29.7, "CCSD(T)": -30.8, "ωB97M-V in C-PCM": -28.6}], "agreement": {"margin": 4.0, "all methods": {"on_each_member's_sign": {"agree": 4, "disagree": 0}, "on_each_pair's_order": {"agree": 0, "disagree": 0, "too_close_to_tell": 6}}, "PBE0-D3(BJ) against ωB97M-V": {"on_each_member's_sign": {"agree": 4, "disagree": 0}, "on_each_pair's_order": {"agree": 0, "disagree": 0, "too_close_to_tell": 6}, "mean_difference": 2.42, "mean_absolute_difference_as_percent_of_the_mean_size": 7.6, "mean_absolute_difference_in_changes_between_members_as_percent_of_their_mean_size": null}, "r²SCAN-D4 against ωB97M-V": {"on_each_member's_sign": {"agree": 4, "disagree": 0}, "on_each_pair's_order": {"agree": 0, "disagree": 0, "too_close_to_tell": 6}, "mean_difference": -0.725, "mean_absolute_difference_as_percent_of_the_mean_size": 2.3, "mean_absolute_difference_in_changes_between_members_as_percent_of_their_mean_size": null}, "LC-ωPBE-D3(BJ) against ωB97M-V": {"on_each_member's_sign": {"agree": 4, "disagree": 0}, "on_each_pair's_order": {"agree": 0, "disagree": 0, "too_close_to_tell": 6}, "mean_difference": 1.38, "mean_absolute_difference_as_percent_of_the_mean_size": 4.3, "mean_absolute_difference_in_changes_between_members_as_percent_of_their_mean_size": null}, "CCSD(T) against ωB97M-V": {"on_each_member's_sign": {"agree": 4, "disagree": 0}, "on_each_pair's_order": {"agree": 0, "disagree": 0, "too_close_to_tell": 6}, "mean_difference": 0.275, "mean_absolute_difference_as_percent_of_the_mean_size": 1.5, "mean_absolute_difference_in_changes_between_members_as_percent_of_their_mean_size": null}, "ωB97M-V in C-PCM against ωB97M-V": {"on_each_member's_sign": {"agree": 4, "disagree": 0}, "on_each_pair's_order": {"agree": 0, "disagree": 0, "too_close_to_tell": 6}, "mean_difference": 2.82, "mean_absolute_difference_as_percent_of_the_mean_size": 8.8, "mean_absolute_difference_in_changes_between_members_as_percent_of_their_mean_size": null}}}]}